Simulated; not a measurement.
{"step": "cyclo[C(CHCH3)CHCHCHCH]* + O* → cyclo[C(CHCH2)CHCHCHCH]* + OH*", "face": "Ir(211)", "about": "Part of a network of reactions for the thermal atomic layer deposition of Ir on itself. The slab was cut from the crystal at rev-vdW-DF2's lattice (a = 3.859 Å), and is 8.5 Å thick, with its lowest 50% of atoms held. It has (111) terraces three atoms wide, between (100) steps. In rev-vdW-DF2's tests of this slab with Cl, CO and an adatom, a finer k-mesh than the energies' moved an energy of adsorption by up to 0.008 eV (0.4%), a wider cell (where the site was the same) by 0.009 eV (0.5%), and more held layers by 0.02 eV (1.2%), where the percentages are of those energies' mean size.", "method": "Plane-wave PAW DFT in our DFT code. rev-vdW-DF2 made the structures and vibrations, from starts that learned potentials proposed, and r²SCAN+rVV10, optB88-vdW and RPBE are single points on those structures. optB88-vdW is close kin to rev-vdW-DF2, so their agreement shows little, and RPBE has no dispersion, so it binds large fragments too weakly. A star marks what is adsorbed. Each fragment is alone in its cell on a clean face, where a film that grows is crowded and rough. Energies are electronic, with no zero-point energy unless they say so. The slab is Ir72, with its lowest 36 atoms held, in a cell of 1.09 nm² by 25 Å, with a dipole correction. Its k-mesh is 2×2 shifted for structures and 3×3 shifted for energies, which are extrapolated from a Gaussian smearing of 0.2 eV. Each energy had a search for lower electronic states. rev-vdW-DF2's also tested for a magnet, and the other methods have spin only where it found one. Wavenumbers are with the slab held still, so by the reduced mass the stretch of a bond to one of its atoms is too low, by up to about half where that atom is much the lighter. Reactants and products are each at their lowest found, and apart, from runs that aren't among those timed here. Atoms count as bonded within 1.22 times the sum of their covalent radii plus 0.1 Å, and hollows of different stacking aren't told apart.", "search": "The learned potential PET-MAD began 18 scans and 40 guesses with the bonds half made, and refined the lowest, which it also tried at 24 other places. Another learned potential climbed from 32 copies of the lowest tops. DFT tried 2 of the lowest paths, and a lower one may exist. Moves between sites and conformers are taken to be faster than the step. One calculator jumped between all these structures, which is the likely cause of any warning on its trajectory's energy.", "known_errors": ["Against 15 barriers of small molecules on Ru, Rh, Ir and NiAl, derived from measurements (three are those of functionals that match molecular beams, one of them RPBE), the mean absolute error was 0.41 eV (46% of the mean size) in rev-vdW-DF2, 0.50 (55%) in r²SCAN+rVV10, 0.35 (39%) in optB88-vdW and 0.16 (18%) in RPBE. On average rev-vdW-DF2 put the 7 from the gas 0.56 eV (77%) too low, the 5 splittings on the surface 0.29 eV (31%) too low and the 3 recombinations 0.28 eV (22%) too high. In rev-vdW-DF2, 29 differences between them of over 0.2 eV (0.87 on average) were 58% off, and 86% had the right sign. So rev-vdW-DF2 missed our pass mark (0.2 eV and 25%, with differences under 50% off and 85% right in sign). RPBE met it. Trends between faces are barely tested. No measured case had a halogen, a precursor or a large ligand, or was on Mo or a silicide.", "A random 162 steps were searched again on PET-MAD alone, about three times as hard and from another seed. In rev-vdW-DF2 its top was over 0.1 eV lower (about 14% of a typical barrier) in 24, and that much higher in 11. Only 10 of the lower ones were converged saddles that lead to the products, and those were at most 0.5 eV lower.", "As a test of the program alone, VASP made r²SCAN+rVV10 single points on the same structures for 1099 steps of smaller fragments without spin. Its barriers differed from our DFT code's by a mean 0.004 eV (0.6% of their mean size), and by at most 0.03."], "outcome": "The top is a saddle that was converged on DFT's forces, with a negative curvature along its mode. DFT relaxations from its two sides gave the structures before and after it. Those could stop at 0.05 eV/Å, so either may be a shelf and no true minimum.", "top_above_the_reactants_eV": {"rev-vdW-DF2": 1.32, "r²SCAN+rVV10": 1.42, "optB88-vdW": 1.32, "RPBE": 1.26, "range": "0.16 eV, 12% of their mean size (0.10 eV without RPBE)"}, "reaction_energy_eV": {"rev-vdW-DF2": -0.28, "r²SCAN+rVV10": -0.36, "optB88-vdW": -0.2, "RPBE": -0.25, "range": "0.16 eV, 59% of their mean size (0.16 eV without RPBE)", "signs": "agree"}, "rates": {"about": "By transition-state theory, at kT/h over the highest in free energy of the top and the two sides, with no tunnelling, diffusion or count of equivalent paths. Where two fragments meet, a constant is per site, and is to be multiplied by both coverages. The adsorbate's atoms vibrate harmonically on a rigid slab, with imaginary modes and those under 50 cm⁻¹ raised to that, which understates the entropy of what is loosely bound.", "°C": [200, 300, 400], "forward": {"rev-vdW-DF2_zero_point_change_to_the_top_eV": -0.14, "rev-vdW-DF2_prefactor_over_the_top_at_300_°C_per_s": "6.5e+12", "log10_rate_constant_per_s": {"rev-vdW-DF2": [0.2, 2.4, 4.0], "r²SCAN+rVV10": [-0.9, 1.5, 3.3], "optB88-vdW": [0.2, 2.4, 4.0], "RPBE": [0.8, 3.0, 4.5], "range": [1.7, 1.5, 1.2], "range_without_RPBE": [1.1, 0.9, 0.7]}}, "backward": {"rev-vdW-DF2_zero_point_change_to_the_top_eV": -0.14, "rev-vdW-DF2_prefactor_over_the_top_at_300_°C_per_s": "1.1e+13", "log10_rate_constant_per_s": {"rev-vdW-DF2": [-2.6, 0.2, 2.1], "r²SCAN+rVV10": [-4.5, -1.4, 0.8], "optB88-vdW": [-1.7, 0.9, 2.7], "RPBE": [-1.6, 1.0, 2.8], "range": [2.9, 2.4, 2.0], "range_without_RPBE": [2.8, 2.3, 1.9]}}}, "in_rev-vdW-DF2": {"apart": {"cyclo[C(CHCH3)CHCHCHCH]*": "C to 1 Ir (×5)", "O*": "O to 2 Ir", "cyclo[C(CHCH2)CHCHCHCH]*": "C to 1 Ir (×7)", "OH*": "O to 2 Ir"}, "along_the_path": {"before": {"eV_against_the_top_on_the_structures_mesh": -1.29, "parting_C1–H3_Å": 1.09, "forming_H3–O16_Å": 2.45, "bonded": "C to 1 Ir (×5); O to 2 Ir"}, "top": {"eV_against_the_top_on_the_structures_mesh": 0.0, "parting_C1–H3_Å": 1.37, "forming_H3–O16_Å": 1.23, "bonded": "C to 1 Ir (×5); O to 2 Ir"}, "after": {"eV_against_the_top_on_the_structures_mesh": -0.48, "parting_C1–H3_Å": 2.19, "forming_H3–O16_Å": 0.99, "bonded": "C to 1 Ir (×5); O to 2 Ir"}}, "at_the_top": {"bonds_to_the_slab_Å": {"C7–Ir(s)": [2.41], "C8–Ir(s)": [2.15], "C10–Ir(s)": [2.18], "C12–Ir(s)": [2.23], "C14–Ir(s)": [2.11], "O16–Ir(s)": [2.0, 2.02]}, "own_bonds_Å": {"C1–H3": 1.37, "C1–C5": 1.4, "C5–C7": 1.42, "C7–C8": 1.5, "C8–C10": 1.45, "C10–C12": 1.47, "C7–C14": 1.5, "C12–C14": 1.44, "H3–O16": 1.23}, "bader_charge_e": -0.66, "bader_charges_e": {"C1": -0.14, "C5": 0.0, "C7": -0.07, "C8": -0.09, "C10": -0.08, "C12": -0.08, "C14": -0.1, "O16": -0.89}, "work_function_eV": {"clean": 5.53, "with_it": 4.5}, "d_band_centre_of_the_bonded_atoms_when_clean_eV": -1.98, "largest_move_of_a_slab_atom_Å": 0.14, "wavenumbers_cm-1": "1406i 90 95 133 162 202 208 317 332 356 391 429 478 586 602 613 626 670 749 770 798 813 874 882 894 951 957 989 1018 1040 1111 1167 1215 1240 1275 1286 1293 1340 1362 1408 1538 2988 3012 3073 3081 3089 3099 3111", "structure_Å": "C1 0.00 0.00 2.71; H2 -0.70 0.84 2.66; H3 -0.46 -1.03 1.93; H4 -0.12 -0.66 3.57; C5 1.32 0.19 2.29; H6 1.99 -0.68 2.39; C7 1.97 1.35 1.79; C8 1.50 2.76 1.94; H9 0.51 2.99 2.33; C10 2.65 3.62 2.11; H11 2.63 4.60 2.58; C12 3.86 2.78 2.09; H13 4.81 3.11 2.51; C14 3.46 1.41 1.94; H15 4.00 0.56 2.37; O16 -0.99 -2.02 1.43; Ir(s) 1.67 1.12 -0.59; Ir(s) 1.93 3.72 0.06; Ir(s) 4.16 1.97 0.04; Ir(s) -0.09 -3.22 0.08; Ir(s) -2.32 -1.45 0.06"}}, "run_times": ["a search for a fragment's poses with the learned potential PET-MAD (87 atoms): 701 s on 16 vCPUs (Intel Xeon).", "a search for a step's saddles with the learned potential PET-MAD (88 atoms): 887 s on 16 vCPUs (AMD EPYC).", "rev-vdW-DF2 search for a saddle and its ends in our DFT code, with the learned potential PET-MAD choosing the steps, 2 runs (88 atoms): 452 to 1,456 s each on 16 vCPUs (AMD EPYC, Intel Xeon).", "rev-vdW-DF2 relaxation of a slab in our DFT code (72 atoms): 37 s on 16 vCPUs (AMD EPYC).", "rev-vdW-DF2 single point on a slab in our DFT code, with a search for lower electronic states, 3 runs (72 to 88 atoms): 23 to 314 s each on 16 vCPUs (AMD EPYC).", "r²SCAN+rVV10 single point on a slab in our DFT code, with a search for lower electronic states, 2 runs (72 to 88 atoms): 120 to 619 s each on 16 vCPUs (AMD EPYC, Intel Xeon).", "optB88-vdW single point on a slab in our DFT code, with a search for lower electronic states, 2 runs (72 to 88 atoms): 48 to 106 s each on 16 vCPUs (AMD EPYC, Intel Xeon).", "RPBE single point on a slab in our DFT code, with a search for lower electronic states, 2 runs (72 to 88 atoms): 37 to 38 s each on 16 vCPUs (AMD EPYC).", "searches for saddles and their ends with a learned potential, and not DFT (88 atoms): 13 s on one shared H100.", "rev-vdW-DF2 force constants of an adsorbate by finite differences in our DFT code, 3 runs (88 atoms): 683 to 923 s each on 16 vCPUs (AMD EPYC, Intel Xeon)."]}